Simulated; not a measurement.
{"formula": "Ca2ScPt4Al3", "space_group": "P-4m2", "property": "electric field gradients and quadrupole couplings", "method": {"name": "r²SCAN", "program": "dft", "known_error": "These runs use's own PAW data, which differ from the ground state's."}, "notes": ["The gradients are for atoms at rest. Vzz is the tensor's principal value of largest size. A coupling is the size of eQVzz/h, for the isotope's tabulated quadrupole moment Q (Stone, IAEA, INDC(NDS)-0833, 2021). A site's number counts its element's sites in the structure's order.", "Spin–orbit coupling is left out, which can move the gradients at and beside Pt. In our tests it moved some heavy elements' by next to nothing, and Bi's in Bi₂Se₃ by over half.", "At Ca, Sc, Al1 and Al2, a coarser mesh of k-points may change the gradient by up to a quarter, or by 0.04 × 10²¹ V/m² where it is small."], "structure": {"cell": {"a": 4.254, "c": 10.748}, "sites": [["Ca", "2g", 0, 0.5, 0.2646], ["Sc", "1a", 0, 0, 0], ["Pt", "1c", 0.5, 0.5, 0.5], ["Pt", "1d", 0, 0, 0.5], ["Pt", "2g", 0, 0.5, 0.8545], ["Al", "1b", 0.5, 0.5, 0], ["Al", "2g", 0, 0.5, 0.622]], "relaxed_in": "r²SCAN", "starting_structure": "a calculated one from the Alexandria database"}, "values": {"sites": {"Ca": {"Vzz_1e21_V_per_m2": 1.26, "asymmetry": 0.06, "isotope": "43Ca", "quadrupole_coupling_size_MHz": 1.24, "highest_NQR_line_MHz": 0.266}, "Sc": {"Vzz_1e21_V_per_m2": 2.27, "asymmetry": 0.0, "isotope": "45Sc", "quadrupole_coupling_size_MHz": 12.1, "highest_NQR_line_MHz": 2.59}, "Pt1": {"Vzz_1e21_V_per_m2": 14.3, "asymmetry": 0.0, "Vzz_axis": "along c"}, "Pt2": {"Vzz_1e21_V_per_m2": 10.6, "asymmetry": 0.0, "Vzz_axis": "along c"}, "Pt3": {"Vzz_1e21_V_per_m2": 30.2, "asymmetry": 0.72, "Vzz_axis": "at right angles to c"}, "Al1": {"Vzz_1e21_V_per_m2": 0.42, "asymmetry": 0.0, "isotope": "27Al", "quadrupole_coupling_size_MHz": 1.5, "highest_NQR_line_MHz": 0.45}, "Al2": {"Vzz_1e21_V_per_m2": -1.61, "asymmetry": 0.09, "isotope": "27Al", "quadrupole_coupling_size_MHz": 5.7, "highest_NQR_line_MHz": 1.71}}}, "ground_state": {"method": "r²SCAN", "program": "dft", "energy_above_hull_meV_per_atom": 54, "magnetic_order": "none"}, "notes_on_the_results": {"notes": ["By Löwdin's projections in the DFT code, Pt1's d orbitals hold 9.08 electrons, and dxy + dx²−y² − (dxz + dyz)/2 − dz² is −0.11, with z along the axis of Vzz; Pt2's d orbitals hold 9.08 electrons, and dxy + dx²−y² − (dxz + dyz)/2 − dz² is −0.10, with z along the axis of Vzz; Pt3's d orbitals hold 9.06 electrons, and dxy + dx²−y² − (dxz + dyz)/2 − dz² is −0.04, with z along the axis of Vzz. These counts move charge from anions to cations, so they compare only between sites with like neighbours, and to about 0.03 electron. A positive imbalance makes Vzz more positive, but uneven p orbitals, which aren't counted, often outweigh it.", "The gradient at Pt1, Pt2 and Pt3 is what is left of large parts that cancel.", "We haven't compared a gradient at Pt1, Pt2 and Pt3 with measurement, so the known error doesn't cover it."]}, "run_times": {"this_property": ["r²SCAN single point with electric field gradients (10 atoms, 1,960 k-points): 54 s on 4 vCPUs (Intel Xeon).", "r²SCAN single point with electric field gradients on a coarser k-mesh as a check (10 atoms, 968 k-points): 2.2 min on 4 vCPUs (Intel Xeon).", "r²SCAN single point (10 atoms, 432 k-points): 36 s on 4 vCPUs (AMD EPYC).", "Together these used 15 vCPU-minutes."]}}